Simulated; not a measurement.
{"formula": "LiCdAsS4", "space_group": "I-4", "property": "effective masses", "method": {"name": "r²SCAN+rVV10 without spin–orbit coupling or phonons, as the bare bands' conductivity masses, averaged over each edge's carriers at 300 K", "program": "The DFT code and BoltzTraP2 26.3.1", "known_error": "In our tests against HSE06 with spin–orbit coupling, r²SCAN's mean masses were 8% off for the electrons of 12 semiconductors and 13% off for the holes of nine, which were mostly too light."}, "notes": ["A carrier's mass is the harmonic mean over directions.", "The distance to the next band is the least at one k-point, among the states within 0.1 eV of the edge.", "Coordinates of k are in the reciprocal axes of the conventional cell.", "The remaining notes are on the crystal's structure and ground state.", "The gap in r²SCAN+rVV10 is typically 20 to 30% too narrow, by our tests."], "values": {"electron_mass_mₑ": 1.3, "electron_masses_by_direction_mₑ": {"in the ab plane": 1.5, "along c": 1.0}, "electron_density_of_states_mass_mₑ": 1.3, "effective_density_of_conduction_states_at_300_K_per_cm3": 3.5e+19, "conduction_bottom_at": "zone-boundary point k = (0, 0, 1)", "distance_to_the_next_conduction_band_eV": 1.69, "hole_mass_mₑ": 1.2, "hole_masses_by_direction_mₑ": {"in the ab plane": 1.2, "along c": 1.4}, "hole_density_of_states_mass_mₑ": 1.8, "effective_density_of_valence_states_at_300_K_per_cm3": 6.1e+19, "valence_top_at": "zone-boundary point k = (0.5, 0.5, 0)", "distance_to_the_next_valence_band_eV": 0.38}, "structure": {"cell": {"a": 5.996, "c": 9.309}, "sites": [["Li", "2a", 0, 0, 0], ["Cd", "2b", 0, 0, 0.5], ["As", "2c", 0, 0.5, 0.25], ["S", "8g", 0.2144, 0.2687, 0.1348]], "relaxed_in": "r²SCAN+rVV10", "starting_structure": "a calculated one from the Alexandria database"}, "ground_state": {"method": "r²SCAN+rVV10", "program": "dft", "energy_above_hull_meV_per_atom": 45, "magnetic_order": "none"}, "run_times": {"this_property": ["r²SCAN+rVV10 single point with band energies (7 atoms, 4×4×4 k-mesh, bands at 48 k-points): 13 s on 4 vCPUs (Intel Xeon).", "r²SCAN+rVV10 single point with band energies, 4 runs (7 atoms, 4×4×4 k-mesh): from 4 s (bands at 288 k-points) to 13 s (bands at 320 k-points) on 16 vCPUs, summing to 36 s.", "BoltzTraP2, band interpolation and Boltzmann transport (7 atoms, 3 bands, 555 irreducible k-points): 5 s on 4 vCPUs (AMD EPYC).", "Together these used 11 vCPU-minutes."]}}